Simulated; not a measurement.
{"formula": "SmTaO4", "space_group": "P2/c", "property": "Seebeck coefficient against doping and temperature", "of": {"carriers": "electrons"}, "method": {"name": "Boltzmann equation at a constant relaxation time, on HSE06's bands without spin–orbit coupling, as our own script fitted them to its levels and r²SCAN's", "program": "Our DFT code and BoltzTraP2 26.3.1", "known_error": "In our only tests with gaps over 1 eV in r²SCAN, on three oxides and TiCoSb, whose gaps reach 2.2 eV, it fell short of all 14 measured coefficients, typically by a third. Those tests were with spin–orbit coupling."}, "notes": ["BoltzTraP2 interpolated the bands from 249 k-points that symmetry leaves distinct, and misses further points near the edges by about 2 meV.", "Each mass is that of one parabolic band with as many electrons and the same conductivity or Seebeck coefficient.", "The values without an axis are for grains of all orientations side by side. In so low a symmetry the axes are the conductivity's principal ones, which are found anew at each doping and temperature.", "While one sign of carrier conducts, the coefficient depends on how the relaxation time changes with energy, and not on its length. The second set of values has scattering in proportion to the density of states, which in doped crystals missed measurements by more, nearly always falling short, and sometimes had the wrong sign.", "The highest power factor is sought among the dopings of 10¹⁷ to 10²¹ per cm³ that give the coefficient the carriers' own sign, and leave the Fermi level within 0.5 eV of the gap.", "Doping only moves the Fermi level in the static crystal's bands, which is crude at 10²¹ per cm³. Phonon drag and polarons are left out, and whether the crystal can be so doped or so heated isn't calculated.", "The remaining notes are on the crystal's structure and ground state.", "Sm is calculated as trivalent, with its 4f electrons held in the core, so their moment and levels are left out. Its PAW file is pslibrary's, regenerated with an added f projector that was set by agreement with VASP.", "Sm's empty 4f level may really lie below the conduction band, and narrow the gap.", "The gap in r²SCAN is usually too narrow, unless a real 4f level lies inside it.", "The ground state's values with spin–orbit coupling are our DFT code's without it, plus the changes that VASP finds in r²SCAN, since our DFT code can't add it with our PAW files that hold 4f electrons in the core."], "caution": "Some of these results are doubtful; see the notes after them.", "values": {"net_doping_per_cm3": [1e+18, 1e+19, 1e+20, 1e+21], "seebeck_coefficient_microvolt_per_K": {"300 K": [-608, -411, -220, -68], "600 K": [-698, -500, -304, -128], "900 K": [-751, -552, -355, -169]}, "seebeck_coefficient_with_scattering_by_density_of_states_microvolt_per_K": {"300 K": [-552, -355, -170, -26], "600 K": [-638, -440, -245, -68], "900 K": [-688, -490, -293, -106]}, "seebeck_coefficient_by_axis_microvolt_per_K": {"best conducting": {"300 K": [-608, -410, -219, -72], "600 K": [-700, -502, -307, -131], "900 K": [-752, -554, -357, -169]}, "second": {"300 K": [-612, -414, -224, -61], "600 K": [-701, -503, -307, -132], "900 K": [-760, -561, -364, -181]}, "third": {"300 K": [-606, -408, -217, -66], "600 K": [-691, -493, -296, -117], "900 K": [-738, -540, -342, -154]}}, "conductivity_over_relaxation_time_1e18_per_ohm_m_s": {"300 K": [0.018, 0.18, 1.8, 16], "600 K": [0.016, 0.16, 1.6, 14], "900 K": [0.013, 0.13, 1.3, 11]}, "conductivity_over_relaxation_time_by_axis_1e18_per_ohm_m_s": {"best conducting": {"300 K": [0.027, 0.27, 2.7, 23], "600 K": [0.024, 0.24, 2.3, 20], "900 K": [0.019, 0.19, 1.9, 17]}, "second": {"300 K": [0.014, 0.14, 1.4, 12], "600 K": [0.013, 0.13, 1.2, 11], "900 K": [0.011, 0.11, 1.0, 9.4]}, "third": {"300 K": [0.014, 0.14, 1.4, 12], "600 K": [0.012, 0.12, 1.2, 9.7], "900 K": [0.0093, 0.093, 0.91, 7.7]}}, "fermi_level_above_the_conduction_band_bottom_eV": {"300 K": [-0.12, -0.06, 0.01, 0.13], "600 K": [-0.29, -0.17, -0.05, 0.11], "900 K": [-0.5, -0.32, -0.14, 0.07]}, "conductivity_mass_in_electron_masses": {"300 K": [1.5, 1.5, 1.6, 1.8], "600 K": [1.8, 1.8, 1.8, 2.1], "900 K": [2.1, 2.1, 2.2, 2.5]}, "seebeck_mass_in_electron_masses": {"300 K": [2.4, 2.4, 2.5, 2.3], "600 K": [2.4, 2.4, 2.4, 2.5], "900 K": [2.4, 2.4, 2.4, 2.4]}, "highest_power_factor_over_relaxation_time_1e10_W_per_m_K2_s": {"300 K": 10, "600 K": 23, "900 K": 32}, "doping_at_that_power_factor_per_cm3": {"300 K": 3e+20, "600 K": 7e+20, "900 K": 1e+21}, "seebeck_coefficient_at_that_power_factor_microvolt_per_K": {"300 K": -143, "600 K": -156, "900 K": -172}, "gap_of_these_bands_eV": 5.63}, "structure": {"cell": {"a": 5.195, "b": 5.54, "c": 5.388, "beta": 96.7}, "sites": [["Sm", "2e", 0, 0.2355, 0.25], ["Ta", "2f", 0.5, 0.6905, 0.25], ["O", "4g", 0.255, 0.089, 0.6063], ["O", "4g", 0.2721, 0.4383, 0.99]], "relaxed_in": "r²SCAN", "starting_structure": "a calculated one from the Materials Project"}, "ground_state": {"method": "r²SCAN", "program": "our DFT code", "energy_above_hull_meV_per_atom": 0, "magnetic_order_without_4f_moments": "none"}, "notes_on_the_results": {"notes": ["The bands are r²SCAN's, corrected by a fit to HSE06's own levels at 62 k-points. Near the edges the fit misses a point that is left out of it by about 3 meV, on average.", "The bands have a gap of 5.63 eV, against a gap of 4.53 eV in r²SCAN. The 4f electrons of Sm are held in the core. That leaves out their moments, which would scatter the carriers, and their levels, which may lie in the gap and trap them.", "Within 0.3 eV of their bottom, the conduction bands have minima at a point near k = (0.35, 0.5, 0.36) (2 valleys). Here k is in the reciprocal axes of the conventional cell. Valleys with a barrier of under 15 meV between them count as one.", "These bands leave out spin–orbit coupling, which our DFT code can't give with the PAW files that we made to hold 4f in the core. It would change the coefficient wherever it splits or moves a band's edge. In VASP's r²SCAN, the bands have a gap of 4.47 eV with it, and a gap of 4.52 eV without."]}, "run_times": {"this_property": ["Our DFT code, r²SCAN single point with band energies, 4 runs (12 atoms, 60 k-points): from 5 s (bands at 14 k-points) to 12 s (bands at 75 k-points) on 4 vCPUs (AMD EPYC), summing to 32 s.", "Our DFT code, r²SCAN single point with band energies (12 atoms, 60 k-points, bands at 192 k-points): 9 s on 16 vCPUs (AMD EPYC).", "Gaussian-process model of a hybrid's correction to the bands, 3 runs: 2 s each on 4 vCPUs (AMD EPYC), summing to 6 s.", "Our DFT code, HSE06 single point with band energies, 2 runs (12 atoms, 36 k-points, light settings): 2.1 min (bands at 20 k-points) and 2.7 min (bands at 28 k-points) on 16 vCPUs (AMD EPYC).", "BoltzTraP2, band interpolation and Boltzmann transport (12 atoms, 12 bands, 249 irreducible k-points): 8 s on 4 vCPUs (AMD EPYC).", "BoltzTraP2, band interpolation and search for valleys (12 atoms, 12 bands, 249 irreducible k-points): 4 s on 4 vCPUs (AMD EPYC).", "Together these used 83 vCPU-minutes."]}}